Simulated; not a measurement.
{"series": "On LaF₃(0001), one La atom takes one acnac after another", "what_changes": "their number", "about": "These values are gathered from the members' own records, and the series may have further members that aren't given here. A pair of members is compared in the methods that have both. The methods disagree on it if two put it in opposite orders, each by more than any stated margin, and it's otherwise too close to tell if one is within that margin. Signs are counted likewise. A percentage is null where the mean size is within the margin. Agreement between methods doesn't show that they're right.", "quantities": [{"quantity": "the energy to take up the last ligand from its acid, in eV", "methods_and_checks": ["A model of a step in thermal atomic layer etching. Materials and reagents are varied systematically, so this pair needn't be a known or workable etch. Each value is the energy of its equation's right side less the left, so a large positive one is a very unfavourable step. What isn't in square brackets is a gas. Each gas is the one written molecule, though some would condense or form dimers, as those of Al and Ga do strongly. Plane-wave PAW DFT, with no zero-point terms. Learned potentials proposed the structures, r²SCAN+rVV10 converged them, and any other method is a single point on those. RPBE has no dispersion term, so can put a state that dispersion binds, as it does a large adsorbed molecule, far too high. This sort missed our check against the temperatures at which chlorosilanes and TiCl₄ begin to etch fluoride powders, which tests only an order. Over 17 cases, the energy of an atom's whole removal from one flat face in r²SCAN+rVV10 put 28 of 38 like pairs (74%) in the measured order, where the mark was 75% and chance gives 50%. Those cases rest on seven slabs, and no other ligand or sort of surface was tested. With two or more ligands on the atom, one search alone can miss a far lower form. "], "members": [{"member": "1", "note": "[surface] + Hacnac → [La with 1 acnac] + HF. acnac is 4-iminopent-2-en-2-olate.", "r²SCAN+rVV10": 0.24, "HSE06-D3(BJ)": 0.1, "rev-vdW-DF2": 0.34, "RPBE": 1.1, "ωB97M-V": 0.13}, {"member": "2", "note": "[La with 1 acnac] + Hacnac → [La with 2 acnac] + HF. With 2 acnac, a ligand is mainly bonded to a neighbouring La atom. acnac is 4-iminopent-2-en-2-olate.", "r²SCAN+rVV10": 0.31, "HSE06-D3(BJ)": 0.1, "rev-vdW-DF2": 0.36, "RPBE": 1.38, "ωB97M-V": 0.12}, {"member": "3", "note": "No reliable value was found."}], "agreement": {"margin": 0.03, "all methods but RPBE": {"on_each_member's_sign": {"agree": 2, "disagree": 0}, "on_each_pair's_order": {"agree": 0, "disagree": 0, "too_close_to_tell": 1}}, "all methods": {"on_each_member's_sign": {"agree": 2, "disagree": 0}, "on_each_pair's_order": {"agree": 0, "disagree": 0, "too_close_to_tell": 1}}, "HSE06-D3(BJ) against r²SCAN+rVV10": {"on_each_member's_sign": {"agree": 2, "disagree": 0}, "on_each_pair's_order": {"agree": 0, "disagree": 0, "too_close_to_tell": 1}, "mean_difference": -0.175, "mean_absolute_difference_as_percent_of_the_mean_size": 63.6, "mean_absolute_difference_in_changes_between_members_as_percent_of_their_mean_size": 100.0}, "rev-vdW-DF2 against r²SCAN+rVV10": {"on_each_member's_sign": {"agree": 2, "disagree": 0}, "on_each_pair's_order": {"agree": 0, "disagree": 0, "too_close_to_tell": 1}, "mean_difference": 0.075, "mean_absolute_difference_as_percent_of_the_mean_size": 27.3, "mean_absolute_difference_in_changes_between_members_as_percent_of_their_mean_size": 71.4}, "ωB97M-V against r²SCAN+rVV10": {"on_each_member's_sign": {"agree": 2, "disagree": 0}, "on_each_pair's_order": {"agree": 0, "disagree": 0, "too_close_to_tell": 1}, "mean_difference": -0.15, "mean_absolute_difference_as_percent_of_the_mean_size": 54.5, "mean_absolute_difference_in_changes_between_members_as_percent_of_their_mean_size": 114.3}, "RPBE against r²SCAN+rVV10": {"on_each_member's_sign": {"agree": 2, "disagree": 0}, "on_each_pair's_order": {"agree": 1, "disagree": 0}, "mean_difference": 0.965, "mean_absolute_difference_as_percent_of_the_mean_size": 350.9, "mean_absolute_difference_in_changes_between_members_as_percent_of_their_mean_size": 300.0}}}, {"quantity": "the energy for the atom to leave with its ligands, in eV", "methods_and_checks": ["A model of a step in thermal atomic layer etching. Materials and reagents are varied systematically, so this pair needn't be a known or workable etch. Each value is the energy of its equation's right side less the left, so a large positive one is a very unfavourable step. What isn't in square brackets is a gas. Each gas is the one written molecule, though some would condense or form dimers, as those of Al and Ga do strongly. Plane-wave PAW DFT, with no zero-point terms. Learned potentials proposed the structures, r²SCAN+rVV10 converged them, and any other method is a single point on those. RPBE has no dispersion term, so can put a state that dispersion binds, as it does a large adsorbed molecule, far too high. This sort missed our check against the temperatures at which chlorosilanes and TiCl₄ begin to etch fluoride powders, which tests only an order. Over 17 cases, the energy of an atom's whole removal from one flat face in r²SCAN+rVV10 put 28 of 38 like pairs (74%) in the measured order, where the mark was 75% and chance gives 50%. Those cases rest on seven slabs, and no other ligand or sort of surface was tested. With two or more ligands on the atom, one search alone can miss a far lower form. "], "members": [{"member": "1", "note": "[La with 1 acnac] → [vacancy] + LaF₂(acnac).", "r²SCAN+rVV10": 6.07, "HSE06-D3(BJ)": 5.7, "rev-vdW-DF2": 5.04, "RPBE": 2.12, "ωB97M-V": 6.27}, {"member": "2", "note": "[La with 2 acnac] → [vacancy] + LaF(acnac)₂. With 2 acnac, a ligand is mainly bonded to a neighbouring La atom.", "r²SCAN+rVV10": 5.94, "HSE06-D3(BJ)": 5.71, "rev-vdW-DF2": 4.92, "RPBE": 1.13, "ωB97M-V": 6.24}, {"member": "3", "note": "No reliable value was found."}], "agreement": {"margin": 0.03, "all methods but RPBE": {"on_each_member's_sign": {"agree": 2, "disagree": 0}, "on_each_pair's_order": {"agree": 0, "disagree": 0, "too_close_to_tell": 1}}, "all methods": {"on_each_member's_sign": {"agree": 2, "disagree": 0}, "on_each_pair's_order": {"agree": 0, "disagree": 0, "too_close_to_tell": 1}}, "HSE06-D3(BJ) against r²SCAN+rVV10": {"on_each_member's_sign": {"agree": 2, "disagree": 0}, "on_each_pair's_order": {"agree": 0, "disagree": 0, "too_close_to_tell": 1}, "mean_difference": -0.3, "mean_absolute_difference_as_percent_of_the_mean_size": 5.0, "mean_absolute_difference_in_changes_between_members_as_percent_of_their_mean_size": 107.7}, "rev-vdW-DF2 against r²SCAN+rVV10": {"on_each_member's_sign": {"agree": 2, "disagree": 0}, "on_each_pair's_order": {"agree": 1, "disagree": 0}, "mean_difference": -1.03, "mean_absolute_difference_as_percent_of_the_mean_size": 17.1, "mean_absolute_difference_in_changes_between_members_as_percent_of_their_mean_size": 7.7}, "ωB97M-V against r²SCAN+rVV10": {"on_each_member's_sign": {"agree": 2, "disagree": 0}, "on_each_pair's_order": {"agree": 0, "disagree": 0, "too_close_to_tell": 1}, "mean_difference": 0.25, "mean_absolute_difference_as_percent_of_the_mean_size": 4.2, "mean_absolute_difference_in_changes_between_members_as_percent_of_their_mean_size": 76.9}, "RPBE against r²SCAN+rVV10": {"on_each_member's_sign": {"agree": 2, "disagree": 0}, "on_each_pair's_order": {"agree": 1, "disagree": 0}, "mean_difference": -4.38, "mean_absolute_difference_as_percent_of_the_mean_size": 72.9, "mean_absolute_difference_in_changes_between_members_as_percent_of_their_mean_size": 661.5}}}, {"quantity": "the energy of the whole removal from this site, in eV", "methods_and_checks": ["A model of a step in thermal atomic layer etching. Materials and reagents are varied systematically, so this pair needn't be a known or workable etch. Each value is the energy of its equation's right side less the left, so a large positive one is a very unfavourable step. What isn't in square brackets is a gas. Each gas is the one written molecule, though some would condense or form dimers, as those of Al and Ga do strongly. Plane-wave PAW DFT, with no zero-point terms. Learned potentials proposed the structures, r²SCAN+rVV10 converged them, and any other method is a single point on those. RPBE has no dispersion term, so can put a state that dispersion binds, as it does a large adsorbed molecule, far too high. This sort missed our check against the temperatures at which chlorosilanes and TiCl₄ begin to etch fluoride powders, which tests only an order. Over 17 cases, the energy of an atom's whole removal from one flat face in r²SCAN+rVV10 put 28 of 38 like pairs (74%) in the measured order, where the mark was 75% and chance gives 50%. Those cases rest on seven slabs, and no other ligand or sort of surface was tested. With two or more ligands on the atom, one search alone can miss a far lower form. "], "members": [{"member": "1", "note": "[surface] + Hacnac → [vacancy] + LaF₂(acnac) + HF.", "r²SCAN+rVV10": 6.32, "HSE06-D3(BJ)": 5.79, "rev-vdW-DF2": 5.38, "RPBE": 3.22, "ωB97M-V": 6.41}, {"member": "2", "note": "[surface] + 2 Hacnac → [vacancy] + LaF(acnac)₂ + 2 HF.", "r²SCAN+rVV10": 6.5, "HSE06-D3(BJ)": 5.91, "rev-vdW-DF2": 5.61, "RPBE": 3.62, "ωB97M-V": 6.5}, {"member": "3", "note": "[surface] + 3 Hacnac → [vacancy] + La(acnac)₃ + 3 HF. Its own record lists a doubt.", "r²SCAN+rVV10": 6.81, "HSE06-D3(BJ)": 6.19, "rev-vdW-DF2": 5.99, "RPBE": 4.24, "ωB97M-V": 6.73}], "agreement": {"margin": 0.03, "all methods but RPBE": {"on_each_member's_sign": {"agree": 3, "disagree": 0}, "on_each_pair's_order": {"agree": 3, "disagree": 0}}, "all methods": {"on_each_member's_sign": {"agree": 3, "disagree": 0}, "on_each_pair's_order": {"agree": 3, "disagree": 0}}, "HSE06-D3(BJ) against r²SCAN+rVV10": {"on_each_member's_sign": {"agree": 3, "disagree": 0}, "on_each_pair's_order": {"agree": 3, "disagree": 0}, "mean_difference": -0.58, "mean_absolute_difference_as_percent_of_the_mean_size": 8.9, "mean_absolute_difference_in_changes_between_members_as_percent_of_their_mean_size": 18.4}, "rev-vdW-DF2 against r²SCAN+rVV10": {"on_each_member's_sign": {"agree": 3, "disagree": 0}, "on_each_pair's_order": {"agree": 3, "disagree": 0}, "mean_difference": -0.883, "mean_absolute_difference_as_percent_of_the_mean_size": 13.5, "mean_absolute_difference_in_changes_between_members_as_percent_of_their_mean_size": 24.5}, "ωB97M-V against r²SCAN+rVV10": {"on_each_member's_sign": {"agree": 3, "disagree": 0}, "on_each_pair's_order": {"agree": 3, "disagree": 0}, "mean_difference": 0.00333, "mean_absolute_difference_as_percent_of_the_mean_size": 0.9, "mean_absolute_difference_in_changes_between_members_as_percent_of_their_mean_size": 34.7}, "RPBE against r²SCAN+rVV10": {"on_each_member's_sign": {"agree": 3, "disagree": 0}, "on_each_pair's_order": {"agree": 3, "disagree": 0}, "mean_difference": -2.85, "mean_absolute_difference_as_percent_of_the_mean_size": 43.6, "mean_absolute_difference_in_changes_between_members_as_percent_of_their_mean_size": 108.2}}}, {"quantity": "the energy of the whole removal from the bulk crystal, in eV", "methods_and_checks": ["A model of a step in thermal atomic layer etching. Materials and reagents are varied systematically, so this pair needn't be a known or workable etch. Each value is the energy of its equation's right side less the left, so a large positive one is a very unfavourable step. What isn't in square brackets is a gas. Each gas is the one written molecule, though some would condense or form dimers, as those of Al and Ga do strongly. Plane-wave PAW DFT, with no zero-point terms. Learned potentials proposed the structures, r²SCAN+rVV10 converged them, and any other method is a single point on those. RPBE has no dispersion term, so can put a state that dispersion binds, as it does a large adsorbed molecule, far too high. This sort missed our check against the temperatures at which chlorosilanes and TiCl₄ begin to etch fluoride powders, which tests only an order. Over 17 cases, the energy of an atom's whole removal from one flat face in r²SCAN+rVV10 put 28 of 38 like pairs (74%) in the measured order, where the mark was 75% and chance gives 50%. Those cases rest on seven slabs, and no other ligand or sort of surface was tested. With two or more ligands on the atom, one search alone can miss a far lower form. "], "members": [{"member": "1", "note": "[La's share of the crystal] + Hacnac → LaF₂(acnac) + HF.", "r²SCAN+rVV10": 4.58, "HSE06-D3(BJ)": 4.32, "rev-vdW-DF2": 3.99, "RPBE": 2.56, "ωB97M-V": 4.64}, {"member": "2", "note": "[La's share of the crystal] + 2 Hacnac → LaF(acnac)₂ + 2 HF.", "r²SCAN+rVV10": 4.76, "HSE06-D3(BJ)": 4.44, "rev-vdW-DF2": 4.22, "RPBE": 2.95, "ωB97M-V": 4.73}, {"member": "3", "note": "[La's share of the crystal] + 3 Hacnac → La(acnac)₃ + 3 HF. Its own record lists a doubt.", "r²SCAN+rVV10": 5.08, "HSE06-D3(BJ)": 4.72, "rev-vdW-DF2": 4.6, "RPBE": 3.58, "ωB97M-V": 4.96}], "agreement": {"margin": 0.03, "all methods but RPBE": {"on_each_member's_sign": {"agree": 3, "disagree": 0}, "on_each_pair's_order": {"agree": 3, "disagree": 0}}, "all methods": {"on_each_member's_sign": {"agree": 3, "disagree": 0}, "on_each_pair's_order": {"agree": 3, "disagree": 0}}, "HSE06-D3(BJ) against r²SCAN+rVV10": {"on_each_member's_sign": {"agree": 3, "disagree": 0}, "on_each_pair's_order": {"agree": 3, "disagree": 0}, "mean_difference": -0.313, "mean_absolute_difference_as_percent_of_the_mean_size": 6.5, "mean_absolute_difference_in_changes_between_members_as_percent_of_their_mean_size": 20.0}, "rev-vdW-DF2 against r²SCAN+rVV10": {"on_each_member's_sign": {"agree": 3, "disagree": 0}, "on_each_pair's_order": {"agree": 3, "disagree": 0}, "mean_difference": -0.537, "mean_absolute_difference_as_percent_of_the_mean_size": 11.2, "mean_absolute_difference_in_changes_between_members_as_percent_of_their_mean_size": 22.0}, "ωB97M-V against r²SCAN+rVV10": {"on_each_member's_sign": {"agree": 3, "disagree": 0}, "on_each_pair's_order": {"agree": 3, "disagree": 0}, "mean_difference": -0.03, "mean_absolute_difference_as_percent_of_the_mean_size": 1.5, "mean_absolute_difference_in_changes_between_members_as_percent_of_their_mean_size": 36.0}, "RPBE against r²SCAN+rVV10": {"on_each_member's_sign": {"agree": 3, "disagree": 0}, "on_each_pair's_order": {"agree": 3, "disagree": 0}, "mean_difference": -1.78, "mean_absolute_difference_as_percent_of_the_mean_size": 37.0, "mean_absolute_difference_in_changes_between_members_as_percent_of_their_mean_size": 104.0}}}]}